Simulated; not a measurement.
{"formula": "FeP4", "space_group": "P2_1/c", "property": "band gap", "method": {"name": "HSE06, without phonons or spin–orbit coupling, but for the values that name the coupling", "program": "dft", "known_error": "In our tests on eight compounds of Cr, Fe, Co or Ni without moments, HSE06's gap was always wider than the measured one, by 0.5 to 2.3 eV, about as much as it lay above plain r²SCAN's."}, "notes": ["If this gap lies between the filled and the empty d levels of Fe, HSE06 may overstate it, since in pyrite it sets such levels over 1 eV farther apart than GW does (Zhang and Jiang, 2021, Front. Chem. 9, 747972).", "HSE06's band edges were sought on its k-mesh, at points where the ground state's bands lie at or near their edges, and where its own levels pointed to a narrower gap. So a place that symmetry doesn't fix is usually taken from those bands, and is only rough.", "Coordinates of k are in the reciprocal axes of the conventional cell.", "The remaining notes are on the crystal's structure and ground state.", "A real form can lie above another if it is made at high pressure or temperature. DFT can also misrank two forms, as r²SCAN puts rutile above anatase, and hcp Co above bcc.", "r²SCAN puts the magnetic metals Cr, Fe and Co too low in energy beside many of their compounds, so one that has been made can seem unstable, most of all where that element is among its competing phases."], "caution": "The crystal's structure or ground state is in some doubt; see the notes after the results.", "values": {"band_gap_eV": 2.04, "gap_type": "indirect", "valence_top_at": "zone-boundary point k = (0.5, 0, 0)", "conduction_bottom_at": "near k = (0.22, 0, −0.28)", "least_direct_gap_eV": 2.15, "least_direct_gap_at": "zone-boundary point k = (0.5, 0, 0)", "band_gap_with_spin_orbit_eV": 2.04}, "measured": ["Measured: band gap 0.32 eV (monoclinic, 300 K, thermal gap, twice the resistivity activation energy, resistivity vs temperature)."], "structure": {"cell": {"a": 4.615, "b": 13.641, "c": 6.997, "beta": 101.57}, "sites": [["Fe", "2a", 0, 0, 0], ["Fe", "4e", 0.1426, 0.1695, 0.3812], ["P", "4e", 0.0725, 0.7249, 0.8644], ["P", "4e", 0.1961, 0.5535, 0.2506], ["P", "4e", 0.2636, 0.6129, 0.6953], ["P", "4e", 0.3455, 0.1072, 0.1465], ["P", "4e", 0.3686, 0.056, 0.5706], ["P", "4e", 0.4927, 0.2195, 0.9686]], "relaxed_in": "r²SCAN", "starting_structure": "a calculated one from the Materials Project"}, "ground_state": {"method": "r²SCAN", "program": "dft", "energy_above_hull_meV_per_atom": 6, "band_gap_eV": 1.23, "magnetic_order": "none"}, "notes_on_the_results": {"notes": ["Spin–orbit coupling doesn't change the gap in r²SCAN on this structure, and so is taken not to change HSE06's.", "The remaining notes are on the crystal's structure and ground state.", "The crystal lies 6 meV per atom above another structure of this formula, a measured one (COD 1539808) in space group C2/c."]}, "run_times": {"this_property": ["HSE06 single point with band energies (30 atoms, 36 k-points, bands at 7 k-points): 47 s on 32 vCPUs (AMD EPYC).", "r²SCAN+SOC single point with band energies (30 atoms, 20 k-points, with a search for the band edges over many further k-points): 28 s on 16 vCPUs (AMD EPYC).", "Together these used 33 vCPU-minutes.", "Of these, the runs added for a study of the band edges with spin–orbit coupling (methods run: r²SCAN+SOC) used 7.5 vCPU-minutes.", "A calculation may also rest on runs that weren't added for it."]}}